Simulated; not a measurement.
{"material": "amorphous Ta₀.₇Si₀.₃O₂.₀₁N₀.₂₂ on GaN", "family": "amorphous insulators on GaN and silicon carbide", "design": {"channel": "GaN", "host": "Ta", "guest": "Si", "share": 0.3, "nitrogen": 0.1}, "what": "one periodic stack of amorphous Ta₀.₇Si₀.₃O₂.₀₁N₀.₂₂ and GaN(0001), with two interfaces", "formula": "Ga120Ta23H18N129O73Si10", "method": "Quenched from the melt with the learned potential PET-MAD, and partly relaxed in r²SCAN with the channel's inner planes held. The barriers use this stack's line-up, HSE06 edges for the channel, and dielectric-dependent PBE0 edges for the vibrating glass. The channel is two mirrored halves, whose backs are capped with hydrogen and face each other across a gap.", "check_against_measurements": {"summary": "Barriers for holes were compared with 18 photoemission values from three groups, mostly of simple oxides on GaN. A change of insulator within one group's values was 0.63 eV off, against 1.03 eV for predicting no change, but among the metal oxides alone it was hardly better than predicting no change. Barriers for electrons failed the same check (1.6 eV off, no better than no change), and oxynitrides, the interface's own dipole and the other properties are unchecked.", "properties": {"barrier for holes": {"bar": "missed, with an error in a change of 0.63 eV, where 0.5 was allowed and predicting no change gives 1.03", "least_change_taken_as_resolved": "0.65 eV"}}, "failed": {"barrier for electrons": "an error in a change of 1.63 eV, against a bar of 0.50 and 1.60 for predicting no change"}}, "known_limit": "Against 12 measured cases on GaN and SiC, ten of this method's conduction edges were within about 0.8 eV, as often high as low. MgO's was about 3 eV too low, and that of an oxide of Al and Ti 1.5 eV too high. So a change in the barrier for electrons between insulators was no better than predicting none.", "caveats": ["By our own rule, a cell is partly crystallised if its cations' strongest Bragg peak is over half a perfect crystal's. Glassy ones have 0.15 to 0.4 of it, and some lie between.", "The hybrid's gaps of these glasses can miss those of real films by about 2 eV either way. Silica's is 9.9 eV against a measured 8.9 (Afanas'ev and Stesmans, 2000), and MgO's barriers on GaN are 2.3 eV for holes and 0.1 for electrons, against a measured 1.2 and 2.8 (Supardan and colleagues, 2019)."], "against_photoemission": "This very pair wasn't compared. In the check's Ta₂O₅ on GaN, the insulator's conduction edge over the channel's valence edge is 0.78 eV above one group's measured value, and the barrier for holes is 0.44 eV above one group's measured value. Nitrogen moves the valence edge, and this design may miss by another amount.", "quench_ps": 13.8, "partly_crystallised": false, "strongest_bragg_peak_of_the_cations": 0.232, "barriers_ev": {"electrons": 1.752, "holes": 0.665}, "r2scan_gap_at_one_k_point_ev": 1.846, "largest_force_left_ev_angstrom": 0.143, "structure_from_learned_potential": {"lattice_angstrom": [[9.567, 5.524, 0.0], [-9.567, 5.524, 0.0], [0.0, 0.0, 45.69]], "sites_fractional": [["Ga", 0.9986, 0.4958, 0.6118], ["Ga", 0.1675, 0.8341, 0.6151], ["Ga", 0.0011, 0.9958, 0.6112], ["Ga", 0.1662, 0.3305, 0.6144], ["Ga", 0.3281, 0.6633, 0.6171], ["Ga", 0.3338, 0.1657, 0.6136], ["Ga", 0.4981, 0.4967, 0.6102], ["Ga", 0.6641, 0.8304, 0.613], ["Ga", 0.5091, 0.0075, 0.6178], ["Ga", 0.6668, 0.3305, 0.6123], ["Ga", 0.8321, 0.6618, 0.6131], ["Ga", 0.8374, 0.1664, 0.6115], ["N", 0.1663, 0.6673, 0.601], ["N", 0.3379, 0.9998, 0.6018], ["N", 0.1664, 0.1647, 0.5994], ["N", 0.3322, 0.5015, 0.6], ["N", 0.4953, 0.8324, 0.6028], ["N", 0.4999, 0.3304, 0.5984], ["N", 0.6659, 0.6651, 0.5996], ["N", 0.8321, 0.9953, 0.5986], ["N", 0.6702, 0.1661, 0.5993], ["N", 0.8336, 0.4971, 0.599], ["N", 0.9993, 0.8275, 0.5997], ["N", 0.0037, 0.3317, 0.5985], ["Ga", 0.1673, 0.6674, 0.5578], ["Ga", 0.3347, 0.0001, 0.5582], ["Ga", 0.1671, 0.1672, 0.5569], ["Ga", 0.3324, 0.5007, 0.5573], ["Ga", 0.4984, 0.8334, 0.5586], ["Ga", 0.4998, 0.3323, 0.5564], ["Ga", 0.667, 0.667, 0.5567], ["Ga", 0.8331, 0.9994, 0.5565], ["Ga", 0.6665, 0.166, 0.557], ["Ga", 0.8333, 0.4994, 0.5567], ["Ga", 0.0002, 0.8321, 0.557], ["Ga", 0.0009, 0.3329, 0.5565], ["N", 0.0, 0.5, 0.5432], ["N", 0.1667, 0.8333, 0.5432], ["N", 0.0, 0.0, 0.5432], ["N", 0.1667, 0.3333, 0.5432], ["N", 0.3333, 0.6667, 0.5432], ["N", 0.3333, 0.1667, 0.5432], ["N", 0.5, 0.5, 0.5432], ["N", 0.6667, 0.8333, 0.5432], ["N", 0.5, 0.0, 0.5432], ["N", 0.6667, 0.3333, 0.5432], ["N", 0.8333, 0.6667, 0.5432], ["N", 0.8333, 0.1667, 0.5432], ["Ga", 0.0, 0.5, 0.5004], ["Ga", 0.1667, 0.8333, 0.5004], ["Ga", 0.0, 0.0, 0.5004], ["Ga", 0.1667, 0.3333, 0.5004], ["Ga", 0.3333, 0.6667, 0.5004], ["Ga", 0.3333, 0.1667, 0.5004], ["Ga", 0.5, 0.5, 0.5004], ["Ga", 0.6667, 0.8333, 0.5004], ["Ga", 0.5, 0.0, 0.5004], ["Ga", 0.6667, 0.3333, 0.5004], ["Ga", 0.8333, 0.6667, 0.5004], ["Ga", 0.8333, 0.1667, 0.5004], ["N", 0.1667, 0.6667, 0.4864], ["N", 0.3333, 1.0, 0.4864], ["N", 0.1667, 0.1667, 0.4864], ["N", 0.3333, 0.5, 0.4864], ["N", 0.5, 0.8333, 0.4864], ["N", 0.5, 0.3333, 0.4864], ["N", 0.6667, 0.6667, 0.4864], ["N", 0.8333, 1.0, 0.4864], ["N", 0.6667, 0.1667, 0.4864], ["N", 0.8333, 0.5, 0.4864], ["N", 0.0, 0.8333, 0.4864], ["N", 1.0, 0.3333, 0.4864], ["Ga", 0.1667, 0.6667, 0.4436], ["Ga", 0.3333, 1.0, 0.4436], ["Ga", 0.1667, 0.1667, 0.4436], ["Ga", 0.3333, 0.5, 0.4436], ["Ga", 0.5, 0.8333, 0.4436], ["Ga", 0.5, 0.3333, 0.4436], ["Ga", 0.6667, 0.6667, 0.4436], ["Ga", 0.8333, 1.0, 0.4436], ["Ga", 0.6667, 0.1667, 0.4436], ["Ga", 0.8333, 0.5, 0.4436], ["Ga", 0.0, 0.8333, 0.4436], ["Ga", 1.0, 0.3333, 0.4436], ["N", 0.0, 0.5, 0.4295], ["N", 0.1667, 0.8333, 0.4295], ["N", 0.0, 0.0, 0.4295], ["N", 0.1667, 0.3333, 0.4295], ["N", 0.3333, 0.6667, 0.4295], ["N", 0.3333, 0.1667, 0.4295], ["N", 0.5, 0.5, 0.4295], ["N", 0.6667, 0.8333, 0.4295], ["N", 0.5, 0.0, 0.4295], ["N", 0.6667, 0.3333, 0.4295], ["N", 0.8333, 0.6667, 0.4295], ["N", 0.8333, 0.1667, 0.4295], ["Ga", 0.0, 0.5, 0.3867], ["Ga", 0.1667, 0.8333, 0.3867], ["Ga", 0.0, 0.0, 0.3867], ["Ga", 0.1667, 0.3333, 0.3867], ["Ga", 0.3333, 0.6667, 0.3867], ["Ga", 0.3333, 0.1667, 0.3867], ["Ga", 0.5, 0.5, 0.3867], ["Ga", 0.6667, 0.8333, 0.3867], ["Ga", 0.5, 0.0, 0.3867], ["Ga", 0.6667, 0.3333, 0.3867], ["Ga", 0.8333, 0.6667, 0.3867], ["Ga", 0.8333, 0.1667, 0.3867], ["N", 0.1667, 0.6667, 0.3727], ["N", 0.3333, 1.0, 0.3727], ["N", 0.1667, 0.1667, 0.3727], ["N", 0.3333, 0.5, 0.3727], ["N", 0.5, 0.8333, 0.3727], ["N", 0.5, 0.3333, 0.3727], ["N", 0.6667, 0.6667, 0.3727], ["N", 0.8333, 1.0, 0.3727], ["N", 0.6667, 0.1667, 0.3727], ["N", 0.8333, 0.5, 0.3727], ["N", 0.0, 0.8333, 0.3727], ["N", 1.0, 0.3333, 0.3727], ["H", 0.3333, 1.0, 0.3504], ["H", 0.1667, 0.1667, 0.3504], ["H", 0.3333, 0.5, 0.3504], ["H", 0.5, 0.8333, 0.3504], ["H", 0.6667, 0.6667, 0.3504], ["H", 0.6667, 0.1667, 0.3504], ["H", 0.8333, 0.5, 0.3504], ["H", 0.0, 0.8333, 0.3504], ["H", 1.0, 0.3333, 0.3504], ["Ga", 0.0107, 0.5082, 0.9976], ["Ga", 0.1708, 0.8371, 0.0015], ["Ga", 0.0069, 0.0103, 0.0026], ["Ga", 0.1743, 0.3394, 0.0005], ["Ga", 0.3415, 0.6703, 0.999], ["Ga", 0.3384, 0.1714, 0.0045], ["Ga", 0.5052, 0.5078, 0.0023], ["Ga", 0.6823, 0.8431, 0.9992], ["Ga", 0.5056, 0.0075, 0.9999], ["Ga", 0.6686, 0.3384, 0.0006], ["Ga", 0.8364, 0.6694, 0.9972], ["Ga", 0.8396, 0.1822, 0.9986], ["N", 0.1752, 0.6717, 0.0143], ["N", 0.3372, 0.0033, 0.0151], ["N", 0.1726, 0.1725, 0.0157], ["N", 0.3367, 0.5056, 0.0148], ["N", 0.5098, 0.8398, 0.0116], ["N", 0.5027, 0.3403, 0.0157], ["N", 0.676, 0.6742, 0.0143], ["N", 0.8423, 0.0161, 0.0142], ["N", 0.6705, 0.1728, 0.0145], ["N", 0.8394, 0.5052, 0.0122], ["N", 0.0015, 0.838, 0.0132], ["N", 0.0091, 0.3417, 0.0137], ["Ga", 0.1675, 0.6661, 0.0566], ["Ga", 0.3339, 0.9996, 0.0575], ["Ga", 0.167, 0.1677, 0.058], ["Ga", 0.3332, 0.5008, 0.0571], ["Ga", 0.5013, 0.8339, 0.0558], ["Ga", 0.5011, 0.3348, 0.0579], ["Ga", 0.669, 0.6683, 0.0567], ["Ga", 0.8341, 0.0027, 0.0568], ["Ga", 0.6677, 0.1675, 0.0568], ["Ga", 0.8349, 0.5013, 0.0558], ["Ga", 0.9994, 0.833, 0.0565], ["Ga", 0.0008, 0.3344, 0.0563], ["N", 0.0, 0.5, 0.0709], ["N", 0.1667, 0.8333, 0.0709], ["N", 0.0, 0.0, 0.0709], ["N", 0.1667, 0.3333, 0.0709], ["N", 0.3333, 0.6667, 0.0709], ["N", 0.3333, 0.1667, 0.0709], ["N", 0.5, 0.5, 0.0709], ["N", 0.6667, 0.8333, 0.0709], ["N", 0.5, 0.0, 0.0709], ["N", 0.6667, 0.3333, 0.0709], ["N", 0.8333, 0.6667, 0.0709], ["N", 0.8333, 0.1667, 0.0709], ["Ga", 0.0, 0.5, 0.1137], ["Ga", 0.1667, 0.8333, 0.1137], ["Ga", 0.0, 0.0, 0.1137], ["Ga", 0.1667, 0.3333, 0.1137], ["Ga", 0.3333, 0.6667, 0.1137], ["Ga", 0.3333, 0.1667, 0.1137], ["Ga", 0.5, 0.5, 0.1137], ["Ga", 0.6667, 0.8333, 0.1137], ["Ga", 0.5, 0.0, 0.1137], ["Ga", 0.6667, 0.3333, 0.1137], ["Ga", 0.8333, 0.6667, 0.1137], ["Ga", 0.8333, 0.1667, 0.1137], ["N", 0.1667, 0.6667, 0.1277], ["N", 0.3333, 1.0, 0.1277], ["N", 0.1667, 0.1667, 0.1277], ["N", 0.3333, 0.5, 0.1277], ["N", 0.5, 0.8333, 0.1277], ["N", 0.5, 0.3333, 0.1277], ["N", 0.6667, 0.6667, 0.1277], ["N", 0.8333, 1.0, 0.1277], ["N", 0.6667, 0.1667, 0.1277], ["N", 0.8333, 0.5, 0.1277], ["N", 0.0, 0.8333, 0.1277], ["N", 1.0, 0.3333, 0.1277], ["Ga", 0.1667, 0.6667, 0.1705], ["Ga", 0.3333, 1.0, 0.1705], ["Ga", 0.1667, 0.1667, 0.1705], ["Ga", 0.3333, 0.5, 0.1705], ["Ga", 0.5, 0.8333, 0.1705], ["Ga", 0.5, 0.3333, 0.1705], ["Ga", 0.6667, 0.6667, 0.1705], ["Ga", 0.8333, 1.0, 0.1705], ["Ga", 0.6667, 0.1667, 0.1705], ["Ga", 0.8333, 0.5, 0.1705], ["Ga", 0.0, 0.8333, 0.1705], ["Ga", 1.0, 0.3333, 0.1705], ["N", 0.0, 0.5, 0.1845], ["N", 0.1667, 0.8333, 0.1845], ["N", 0.0, 0.0, 0.1845], ["N", 0.1667, 0.3333, 0.1845], ["N", 0.3333, 0.6667, 0.1845], ["N", 0.3333, 0.1667, 0.1845], ["N", 0.5, 0.5, 0.1845], ["N", 0.6667, 0.8333, 0.1845], ["N", 0.5, 0.0, 0.1845], ["N", 0.6667, 0.3333, 0.1845], ["N", 0.8333, 0.6667, 0.1845], ["N", 0.8333, 0.1667, 0.1845], ["Ga", 0.0, 0.5, 0.2274], ["Ga", 0.1667, 0.8333, 0.2274], ["Ga", 0.0, 0.0, 0.2274], ["Ga", 0.1667, 0.3333, 0.2274], ["Ga", 0.3333, 0.6667, 0.2274], ["Ga", 0.3333, 0.1667, 0.2274], ["Ga", 0.5, 0.5, 0.2274], ["Ga", 0.6667, 0.8333, 0.2274], ["Ga", 0.5, 0.0, 0.2274], ["Ga", 0.6667, 0.3333, 0.2274], ["Ga", 0.8333, 0.6667, 0.2274], ["Ga", 0.8333, 0.1667, 0.2274], ["N", 0.1667, 0.6667, 0.2414], ["N", 0.3333, 1.0, 0.2414], ["N", 0.1667, 0.1667, 0.2414], ["N", 0.3333, 0.5, 0.2414], ["N", 0.5, 0.8333, 0.2414], ["N", 0.5, 0.3333, 0.2414], ["N", 0.6667, 0.6667, 0.2414], ["N", 0.8333, 1.0, 0.2414], ["N", 0.6667, 0.1667, 0.2414], ["N", 0.8333, 0.5, 0.2414], ["N", 0.0, 0.8333, 0.2414], ["N", 1.0, 0.3333, 0.2414], ["H", 0.3333, 1.0, 0.2637], ["H", 0.1667, 0.1667, 0.2637], ["H", 0.3333, 0.5, 0.2637], ["H", 0.5, 0.8333, 0.2637], ["H", 0.6667, 0.6667, 0.2637], ["H", 0.6667, 0.1667, 0.2637], ["H", 0.8333, 0.5, 0.2637], ["H", 0.0, 0.8333, 0.2637], ["H", 1.0, 0.3333, 0.2637], ["O", 0.1339, 0.6134, 0.9013], ["O", 0.6757, 0.0233, 0.9012], ["O", 0.3889, 0.3614, 0.6992], ["Ta", 0.371, 0.3688, 0.742], ["Si", 0.494, 0.1829, 0.9494], ["Ta", 0.8991, 0.8655, 0.9398], ["O", 0.671, 0.6377, 0.7013], ["O", 0.5715, 0.7582, 0.9127], ["Ta", 0.823, 0.0922, 0.8043], ["O", 0.9999, 0.4591, 0.6513], ["O", 0.6766, 0.0084, 0.7766], ["O", 0.0634, 0.4785, 0.849], ["Si", 0.9807, 0.9188, 0.7899], ["Si", 0.2152, 0.2038, 0.8768], ["N", 0.2132, 0.1841, 0.7591], ["O", 0.3719, 0.2644, 0.8646], ["O", 0.872, 0.9825, 0.7084], ["Ta", 0.72, 0.4804, 0.8985], ["O", 0.0549, 0.4399, 0.77], ["O", 0.204, 0.3151, 0.9615], ["O", 0.3583, 0.1749, 0.8102], ["O", 0.2162, 0.1917, 0.9127], ["O", 0.4844, 0.4633, 0.6516], ["N", 0.1659, 0.6771, 0.8025], ["Ta", 0.1989, 0.696, 0.9389], ["O", 0.0586, 0.4966, 0.7107], ["O", 0.8551, 0.6464, 0.8846], ["Si", 0.9167, 0.3701, 0.9391], ["Si", 0.5314, 0.9638, 0.8405], ["Si", 0.2783, 0.0981, 0.7803], ["O", 0.8652, 0.1539, 0.6511], ["O", 0.3295, 0.1885, 0.6534], ["O", 0.575, 0.686, 0.8566], ["O", 0.5055, 0.552, 0.9642], ["N", 0.0353, 0.5194, 0.9565], ["O", 0.9889, 0.3299, 0.9116], ["Ta", 0.4654, 0.5833, 0.9269], ["Ta", 0.2156, 0.8427, 0.8184], ["Ta", 0.1378, 0.4729, 0.675], ["N", 0.5244, 0.3696, 0.7588], ["O", 0.9552, 0.9256, 0.7542], ["O", 0.765, 0.8802, 0.9628], ["Ta", 0.0163, 0.4906, 0.8083], ["O", 0.6529, 0.371, 0.7032], ["Si", 0.2005, 0.1816, 0.9472], ["O", 0.4465, 0.8529, 0.7502], ["O", 0.9659, 0.0462, 0.8046], ["O", 0.0925, 0.2891, 0.7132], ["O", 0.1061, 0.81, 0.8525], ["O", 0.0535, 0.8681, 0.9142], ["N", 0.1938, 0.3442, 0.6562], ["O", 0.6831, 0.8449, 0.6535], ["O", 0.8225, 0.8374, 0.8504], ["O", 0.2838, 0.633, 0.6579], ["O", 0.1453, 0.0621, 0.7037], ["O", 0.1077, 0.0471, 0.8655], ["Ta", 0.1248, 0.4465, 0.8849], ["O", 0.3361, 0.1664, 0.9605], ["O", 0.6552, 0.3316, 0.6524], ["O", 0.9848, 0.9718, 0.6518], ["O", 0.1706, 0.8184, 0.9619], ["O", 0.7789, 0.615, 0.7545], ["O", 0.8386, 0.2375, 0.9606], ["O", 0.7958, 0.3627, 0.7534], ["Ta", 0.7943, 0.7537, 0.7315], ["O", 0.3682, 0.5207, 0.7516], ["Ta", 0.505, 0.2455, 0.8401], ["Ta", 0.6692, 0.7017, 0.8207], ["O", 0.4785, 0.8553, 0.8684], ["O", 0.6279, 0.2822, 0.8075], ["O", 0.7965, 0.6143, 0.6523], ["O", 0.8077, 0.4014, 0.9198], ["Ta", 0.9841, 0.8569, 0.8764], ["Ta", 0.0479, 0.1238, 0.7334], ["O", 0.3393, 0.6655, 0.9569], ["O", 0.611, 0.3288, 0.9624], ["O", 0.1618, 0.8502, 0.6553], ["N", 0.8411, 0.8923, 0.9024], ["Ta", 0.6935, 0.4282, 0.7785], ["N", 0.699, 0.9908, 0.8374], ["O", 0.3715, 0.0474, 0.7619], ["O", 0.5652, 0.0603, 0.6564], ["O", 0.6584, 0.3881, 0.8636], ["O", 0.8447, 0.6876, 0.956], ["O", 0.0565, 0.0391, 0.9596], ["O", 0.4169, 0.9145, 0.8147], ["O", 0.5027, 0.1763, 0.9142], ["Ta", 0.945, 0.3454, 0.7377], ["O", 0.9529, 0.7727, 0.7058], ["O", 0.845, 0.7775, 0.7995], ["N", 0.5059, 0.0894, 0.8581], ["O", 0.8953, 0.2751, 0.8124], ["O", 0.6601, 0.8026, 0.7436], ["Si", 0.5752, 0.846, 0.7662], ["O", 0.5133, 0.076, 0.7149], ["Ta", 0.6395, 0.1991, 0.6866], ["Ta", 0.1302, 0.894, 0.6927], ["Si", 0.3995, 0.9605, 0.7371], ["O", 0.302, 0.5053, 0.9043], ["O", 0.4992, 0.0479, 0.961], ["Ta", 0.6837, 0.8669, 0.8773], ["O", 0.9267, 0.1715, 0.756], ["O", 0.5677, 0.5014, 0.9106], ["O", 0.8049, 0.229, 0.7025], ["O", 0.8734, 0.5246, 0.8043], ["O", 0.256, 0.8745, 0.7174], ["O", 0.5631, 0.7511, 0.795], ["O", 0.3476, 0.863, 0.9163], ["Si", 0.3301, 0.3246, 0.6661], ["Ta", 0.6483, 0.4946, 0.6755], ["N", 0.142, 0.9403, 0.7935], ["Ta", 0.5018, 0.0082, 0.8992], ["Ta", 0.8443, 0.9936, 0.6684], ["O", 0.6252, 0.5242, 0.811], ["O", 0.1533, 0.3026, 0.8675]]}, "structure_after_r2scan": {"lattice_angstrom": [[9.567, 5.524, 0.0], [-9.567, 5.524, 0.0], [0.0, 0.0, 45.69]], "sites_fractional": [["Ga", 0.9963, 0.4925, 0.6123], ["Ga", 0.1639, 0.8308, 0.6151], ["Ga", 0.9981, 0.9925, 0.6118], ["Ga", 0.1637, 0.3272, 0.6146], ["Ga", 0.3244, 0.6591, 0.6176], ["Ga", 0.3315, 0.1627, 0.6136], ["Ga", 0.4952, 0.4938, 0.6104], ["Ga", 0.6601, 0.8267, 0.6127], ["Ga", 0.5057, 0.0039, 0.618], ["Ga", 0.6637, 0.3275, 0.6129], ["Ga", 0.8292, 0.6584, 0.6138], ["Ga", 0.8351, 0.1644, 0.6117], ["N", 0.1636, 0.664, 0.6011], ["N", 0.3351, 0.9967, 0.6018], ["N", 0.1636, 0.1612, 0.5995], ["N", 0.3299, 0.499, 0.6001], ["N", 0.4917, 0.8291, 0.6027], ["N", 0.4975, 0.328, 0.5984], ["N", 0.6636, 0.6619, 0.5996], ["N", 0.8297, 0.9929, 0.5988], ["N", 0.6676, 0.1635, 0.5996], ["N", 0.8313, 0.4941, 0.5994], ["N", 0.9959, 0.8245, 0.5997], ["N", 0.0017, 0.3291, 0.5986], ["Ga", 0.1669, 0.6668, 0.558], ["Ga", 0.3343, 0.9996, 0.5583], ["Ga", 0.1665, 0.1667, 0.5571], ["Ga", 0.332, 0.5005, 0.5574], ["Ga", 0.4975, 0.8329, 0.5586], ["Ga", 0.4997, 0.3321, 0.5565], ["Ga", 0.6669, 0.6666, 0.5569], ["Ga", 0.833, 0.9992, 0.5567], ["Ga", 0.6662, 0.1658, 0.5572], ["Ga", 0.833, 0.4992, 0.557], ["Ga", 0.9996, 0.8318, 0.5572], ["Ga", 0.0007, 0.3327, 0.5566], ["N", 0.0, 0.5, 0.5432], ["N", 0.1667, 0.8333, 0.5432], ["N", 0.0, 0.0, 0.5432], ["N", 0.1667, 0.3333, 0.5432], ["N", 0.3333, 0.6667, 0.5432], ["N", 0.3333, 0.1667, 0.5432], ["N", 0.5, 0.5, 0.5432], ["N", 0.6667, 0.8333, 0.5432], ["N", 0.5, 0.0, 0.5432], ["N", 0.6667, 0.3333, 0.5432], ["N", 0.8333, 0.6667, 0.5432], ["N", 0.8333, 0.1667, 0.5432], ["Ga", 0.0, 0.5, 0.5004], ["Ga", 0.1667, 0.8333, 0.5004], ["Ga", 0.0, 0.0, 0.5004], ["Ga", 0.1667, 0.3333, 0.5004], ["Ga", 0.3333, 0.6667, 0.5004], ["Ga", 0.3333, 0.1667, 0.5004], ["Ga", 0.5, 0.5, 0.5004], ["Ga", 0.6667, 0.8333, 0.5004], ["Ga", 0.5, 0.0, 0.5004], ["Ga", 0.6667, 0.3333, 0.5004], ["Ga", 0.8333, 0.6667, 0.5004], ["Ga", 0.8333, 0.1667, 0.5004], ["N", 0.1667, 0.6667, 0.4864], ["N", 0.3333, 1.0, 0.4864], ["N", 0.1667, 0.1667, 0.4864], ["N", 0.3333, 0.5, 0.4864], ["N", 0.5, 0.8333, 0.4864], ["N", 0.5, 0.3333, 0.4864], ["N", 0.6667, 0.6667, 0.4864], ["N", 0.8333, 1.0, 0.4864], ["N", 0.6667, 0.1667, 0.4864], ["N", 0.8333, 0.5, 0.4864], ["N", 0.0, 0.8333, 0.4864], ["N", 1.0, 0.3333, 0.4864], ["Ga", 0.1667, 0.6667, 0.4436], ["Ga", 0.3333, 1.0, 0.4436], ["Ga", 0.1667, 0.1667, 0.4436], ["Ga", 0.3333, 0.5, 0.4436], ["Ga", 0.5, 0.8333, 0.4436], ["Ga", 0.5, 0.3333, 0.4436], ["Ga", 0.6667, 0.6667, 0.4436], ["Ga", 0.8333, 1.0, 0.4436], ["Ga", 0.6667, 0.1667, 0.4436], ["Ga", 0.8333, 0.5, 0.4436], ["Ga", 0.0, 0.8333, 0.4436], ["Ga", 1.0, 0.3333, 0.4436], ["N", 0.0, 0.5, 0.4295], ["N", 0.1667, 0.8333, 0.4295], ["N", 0.0, 0.0, 0.4295], ["N", 0.1667, 0.3333, 0.4295], ["N", 0.3333, 0.6667, 0.4295], ["N", 0.3333, 0.1667, 0.4295], ["N", 0.5, 0.5, 0.4295], ["N", 0.6667, 0.8333, 0.4295], ["N", 0.5, 0.0, 0.4295], ["N", 0.6667, 0.3333, 0.4295], ["N", 0.8333, 0.6667, 0.4295], ["N", 0.8333, 0.1667, 0.4295], ["Ga", 0.0, 0.5, 0.3867], ["Ga", 0.1667, 0.8333, 0.3867], ["Ga", 0.0, 0.0, 0.3867], ["Ga", 0.1667, 0.3333, 0.3867], ["Ga", 0.3333, 0.6667, 0.3867], ["Ga", 0.3333, 0.1667, 0.3867], ["Ga", 0.5, 0.5, 0.3867], ["Ga", 0.6667, 0.8333, 0.3867], ["Ga", 0.5, 0.0, 0.3867], ["Ga", 0.6667, 0.3333, 0.3867], ["Ga", 0.8333, 0.6667, 0.3867], ["Ga", 0.8333, 0.1667, 0.3867], ["N", 0.1667, 0.6667, 0.3727], ["N", 0.3333, 1.0, 0.3727], ["N", 0.1667, 0.1667, 0.3727], ["N", 0.3333, 0.5, 0.3727], ["N", 0.5, 0.8333, 0.3727], ["N", 0.5, 0.3333, 0.3727], ["N", 0.6667, 0.6667, 0.3727], ["N", 0.8333, 1.0, 0.3727], ["N", 0.6667, 0.1667, 0.3727], ["N", 0.8333, 0.5, 0.3727], ["N", 0.0, 0.8333, 0.3727], ["N", 1.0, 0.3333, 0.3727], ["H", 0.3333, 1.0, 0.3504], ["H", 0.1667, 0.1667, 0.3504], ["H", 0.3333, 0.5, 0.3504], ["H", 0.5, 0.8333, 0.3504], ["H", 0.6667, 0.6667, 0.3504], ["H", 0.6667, 0.1667, 0.3504], ["H", 0.8333, 0.5, 0.3504], ["H", 0.0, 0.8333, 0.3504], ["H", 1.0, 0.3333, 0.3504], ["Ga", 0.005, 0.5038, 0.9975], ["Ga", 0.1666, 0.8339, 0.0013], ["Ga", 0.0024, 0.0073, 0.0024], ["Ga", 0.1715, 0.3369, 0.0003], ["Ga", 0.3363, 0.6671, 0.9988], ["Ga", 0.3352, 0.1696, 0.0042], ["Ga", 0.5022, 0.507, 0.0025], ["Ga", 0.6774, 0.8403, 0.9994], ["Ga", 0.5021, 0.0049, 0.9999], ["Ga", 0.664, 0.3355, 0.0006], ["Ga", 0.8326, 0.6677, 0.9979], ["Ga", 0.8352, 0.1788, 0.9987], ["N", 0.1707, 0.6684, 0.0142], ["N", 0.3335, 0.0011, 0.0149], ["N", 0.1693, 0.1698, 0.0155], ["N", 0.3328, 0.5033, 0.0149], ["N", 0.5051, 0.8369, 0.0116], ["N", 0.4989, 0.3386, 0.0157], ["N", 0.6727, 0.6728, 0.0148], ["N", 0.8389, 0.0137, 0.0143], ["N", 0.6667, 0.1704, 0.0146], ["N", 0.8349, 0.5024, 0.0124], ["N", 0.9989, 0.8364, 0.0135], ["N", 0.0059, 0.3386, 0.0136], ["Ga", 0.1669, 0.6657, 0.0565], ["Ga", 0.3333, 0.9993, 0.0574], ["Ga", 0.1666, 0.1674, 0.0578], ["Ga", 0.3325, 0.5004, 0.0571], ["Ga", 0.5006, 0.8334, 0.0558], ["Ga", 0.5005, 0.3347, 0.0578], ["Ga", 0.6685, 0.6681, 0.0569], ["Ga", 0.8337, 0.0025, 0.0567], ["Ga", 0.6671, 0.1671, 0.0568], ["Ga", 0.8341, 0.5008, 0.0558], ["Ga", 0.9991, 0.8329, 0.0565], ["Ga", 0.0006, 0.3341, 0.0561], ["N", 0.0, 0.5, 0.0709], ["N", 0.1667, 0.8333, 0.0709], ["N", 0.0, 0.0, 0.0709], ["N", 0.1667, 0.3333, 0.0709], ["N", 0.3333, 0.6667, 0.0709], ["N", 0.3333, 0.1667, 0.0709], ["N", 0.5, 0.5, 0.0709], ["N", 0.6667, 0.8333, 0.0709], ["N", 0.5, 0.0, 0.0709], ["N", 0.6667, 0.3333, 0.0709], ["N", 0.8333, 0.6667, 0.0709], ["N", 0.8333, 0.1667, 0.0709], ["Ga", 0.0, 0.5, 0.1137], ["Ga", 0.1667, 0.8333, 0.1137], ["Ga", 0.0, 0.0, 0.1137], ["Ga", 0.1667, 0.3333, 0.1137], ["Ga", 0.3333, 0.6667, 0.1137], ["Ga", 0.3333, 0.1667, 0.1137], ["Ga", 0.5, 0.5, 0.1137], ["Ga", 0.6667, 0.8333, 0.1137], ["Ga", 0.5, 0.0, 0.1137], ["Ga", 0.6667, 0.3333, 0.1137], ["Ga", 0.8333, 0.6667, 0.1137], ["Ga", 0.8333, 0.1667, 0.1137], ["N", 0.1667, 0.6667, 0.1277], ["N", 0.3333, 1.0, 0.1277], ["N", 0.1667, 0.1667, 0.1277], ["N", 0.3333, 0.5, 0.1277], ["N", 0.5, 0.8333, 0.1277], ["N", 0.5, 0.3333, 0.1277], ["N", 0.6667, 0.6667, 0.1277], ["N", 0.8333, 1.0, 0.1277], ["N", 0.6667, 0.1667, 0.1277], ["N", 0.8333, 0.5, 0.1277], ["N", 0.0, 0.8333, 0.1277], ["N", 1.0, 0.3333, 0.1277], ["Ga", 0.1667, 0.6667, 0.1705], ["Ga", 0.3333, 1.0, 0.1705], ["Ga", 0.1667, 0.1667, 0.1705], ["Ga", 0.3333, 0.5, 0.1705], ["Ga", 0.5, 0.8333, 0.1705], ["Ga", 0.5, 0.3333, 0.1705], ["Ga", 0.6667, 0.6667, 0.1705], ["Ga", 0.8333, 1.0, 0.1705], ["Ga", 0.6667, 0.1667, 0.1705], ["Ga", 0.8333, 0.5, 0.1705], ["Ga", 0.0, 0.8333, 0.1705], ["Ga", 1.0, 0.3333, 0.1705], ["N", 0.0, 0.5, 0.1845], ["N", 0.1667, 0.8333, 0.1845], ["N", 0.0, 0.0, 0.1845], ["N", 0.1667, 0.3333, 0.1845], ["N", 0.3333, 0.6667, 0.1845], ["N", 0.3333, 0.1667, 0.1845], ["N", 0.5, 0.5, 0.1845], ["N", 0.6667, 0.8333, 0.1845], ["N", 0.5, 0.0, 0.1845], ["N", 0.6667, 0.3333, 0.1845], ["N", 0.8333, 0.6667, 0.1845], ["N", 0.8333, 0.1667, 0.1845], ["Ga", 0.0, 0.5, 0.2274], ["Ga", 0.1667, 0.8333, 0.2274], ["Ga", 0.0, 0.0, 0.2274], ["Ga", 0.1667, 0.3333, 0.2274], ["Ga", 0.3333, 0.6667, 0.2274], ["Ga", 0.3333, 0.1667, 0.2274], ["Ga", 0.5, 0.5, 0.2274], ["Ga", 0.6667, 0.8333, 0.2274], ["Ga", 0.5, 0.0, 0.2274], ["Ga", 0.6667, 0.3333, 0.2274], ["Ga", 0.8333, 0.6667, 0.2274], ["Ga", 0.8333, 0.1667, 0.2274], ["N", 0.1667, 0.6667, 0.2414], ["N", 0.3333, 1.0, 0.2414], ["N", 0.1667, 0.1667, 0.2414], ["N", 0.3333, 0.5, 0.2414], ["N", 0.5, 0.8333, 0.2414], ["N", 0.5, 0.3333, 0.2414], ["N", 0.6667, 0.6667, 0.2414], ["N", 0.8333, 1.0, 0.2414], ["N", 0.6667, 0.1667, 0.2414], ["N", 0.8333, 0.5, 0.2414], ["N", 0.0, 0.8333, 0.2414], ["N", 1.0, 0.3333, 0.2414], ["H", 0.3333, 1.0, 0.2637], ["H", 0.1667, 0.1667, 0.2637], ["H", 0.3333, 0.5, 0.2637], ["H", 0.5, 0.8333, 0.2637], ["H", 0.6667, 0.6667, 0.2637], ["H", 0.6667, 0.1667, 0.2637], ["H", 0.8333, 0.5, 0.2637], ["H", 0.0, 0.8333, 0.2637], ["H", 1.0, 0.3333, 0.2637], ["O", 0.116, 0.6008, 0.9012], ["O", 0.6581, 0.0077, 0.9011], ["O", 0.3857, 0.3525, 0.6988], ["Ta", 0.3507, 0.353, 0.7412], ["Si", 0.4849, 0.1745, 0.9491], ["Ta", 0.8867, 0.8576, 0.9399], ["O", 0.6568, 0.6306, 0.7009], ["O", 0.5493, 0.7386, 0.9122], ["Ta", 0.7951, 0.079, 0.8045], ["O", 0.9928, 0.4499, 0.6516], ["O", 0.6523, 0.9935, 0.7762], ["O", 0.0521, 0.4697, 0.8477], ["Si", 0.953, 0.9104, 0.7898], ["Si", 0.191, 0.1846, 0.8766], ["N", 0.191, 0.1699, 0.7593], ["O", 0.3473, 0.244, 0.8642], ["O", 0.856, 0.9736, 0.7079], ["Ta", 0.6924, 0.4571, 0.8988], ["O", 0.0377, 0.4267, 0.7708], ["O", 0.2029, 0.3116, 0.9611], ["O", 0.334, 0.1524, 0.8102], ["O", 0.1987, 0.1747, 0.9125], ["O", 0.4753, 0.4569, 0.6513], ["N", 0.1323, 0.6671, 0.8], ["Ta", 0.1836, 0.6847, 0.9385], ["O", 0.0433, 0.4857, 0.7106], ["O", 0.825, 0.6267, 0.886], ["Si", 0.9019, 0.3599, 0.9387], ["Si", 0.5044, 0.9437, 0.8406], ["Si", 0.2507, 0.0801, 0.7803], ["O", 0.8566, 0.1483, 0.6513], ["O", 0.3229, 0.1812, 0.6533], ["O", 0.5473, 0.6694, 0.8561], ["O", 0.5024, 0.5562, 0.9649], ["N", 0.0217, 0.5089, 0.9564], ["O", 0.9706, 0.3177, 0.911], ["Ta", 0.4446, 0.5671, 0.9276], ["Ta", 0.1878, 0.8296, 0.8181], ["Ta", 0.1295, 0.4638, 0.6757], ["N", 0.5014, 0.3521, 0.7592], ["O", 0.9348, 0.918, 0.7539], ["O", 0.7569, 0.8787, 0.9629], ["Ta", 0.9923, 0.4781, 0.8083], ["O", 0.6468, 0.3663, 0.7036], ["Si", 0.1915, 0.1736, 0.947], ["O", 0.4248, 0.8384, 0.7488], ["O", 0.9418, 0.0393, 0.8048], ["O", 0.0892, 0.2846, 0.713], ["O", 0.0751, 0.7868, 0.8519], ["O", 0.0341, 0.8536, 0.9137], ["N", 0.1858, 0.3354, 0.6563], ["O", 0.6709, 0.8358, 0.6532], ["O", 0.7955, 0.8159, 0.8504], ["O", 0.2753, 0.6231, 0.6581], ["O", 0.1304, 0.0524, 0.7034], ["O", 0.0811, 0.0281, 0.8657], ["Ta", 0.1071, 0.4342, 0.8844], ["O", 0.3276, 0.1593, 0.9603], ["O", 0.6433, 0.3229, 0.6527], ["O", 0.9728, 0.9629, 0.6522], ["O", 0.1564, 0.8072, 0.9619], ["O", 0.7574, 0.6013, 0.7546], ["O", 0.8284, 0.2285, 0.9607], ["O", 0.7789, 0.3546, 0.7537], ["Ta", 0.7769, 0.7426, 0.732], ["O", 0.3527, 0.5065, 0.7508], ["Ta", 0.4817, 0.2275, 0.8396], ["Ta", 0.6377, 0.6842, 0.8198], ["O", 0.4581, 0.8404, 0.8694], ["O", 0.603, 0.2637, 0.8068], ["O", 0.7866, 0.6069, 0.6525], ["O", 0.7899, 0.3886, 0.9203], ["Ta", 0.9577, 0.8364, 0.8763], ["Ta", 0.0308, 0.1149, 0.7326], ["O", 0.3238, 0.6551, 0.957], ["O", 0.6005, 0.3191, 0.9628], ["O", 0.1473, 0.8402, 0.6548], ["N", 0.8182, 0.8723, 0.9026], ["Ta", 0.6715, 0.4137, 0.7789], ["N", 0.6726, 0.9714, 0.8372], ["O", 0.3391, 0.0206, 0.7626], ["O", 0.5544, 0.0512, 0.6569], ["O", 0.6352, 0.3681, 0.8634], ["O", 0.834, 0.6833, 0.9572], ["O", 0.0474, 0.0336, 0.9597], ["O", 0.3874, 0.889, 0.8156], ["O", 0.494, 0.171, 0.9139], ["Ta", 0.928, 0.3381, 0.7382], ["O", 0.9369, 0.7624, 0.7067], ["O", 0.8102, 0.7715, 0.7979], ["N", 0.4845, 0.0727, 0.858], ["O", 0.8641, 0.2618, 0.8124], ["O", 0.6415, 0.7911, 0.7437], ["Si", 0.5513, 0.8309, 0.7656], ["O", 0.4953, 0.0702, 0.7159], ["Ta", 0.6246, 0.1903, 0.6874], ["Ta", 0.1115, 0.8833, 0.692], ["Si", 0.378, 0.9476, 0.7366], ["O", 0.2799, 0.4892, 0.9051], ["O", 0.4897, 0.0396, 0.9609], ["Ta", 0.6617, 0.849, 0.877], ["O", 0.9066, 0.162, 0.7543], ["O", 0.5392, 0.4758, 0.9118], ["O", 0.7886, 0.2167, 0.7029], ["O", 0.8459, 0.5085, 0.8061], ["O", 0.2384, 0.8627, 0.716], ["O", 0.5292, 0.7327, 0.7943], ["O", 0.3308, 0.8543, 0.9167], ["Si", 0.3233, 0.3176, 0.666], ["Ta", 0.6379, 0.4869, 0.6759], ["N", 0.1107, 0.9269, 0.7943], ["Ta", 0.4864, 0.9968, 0.8992], ["Ta", 0.8308, 0.9852, 0.6681], ["O", 0.5991, 0.5077, 0.8109], ["O", 0.1311, 0.2858, 0.868]]}, "definitions": "The barrier for holes is the channel's valence edge less the insulator's, and that for electrons is the insulator's conduction edge less the channel's. By our own rule, the glass's valence edge passes over one filled level for every 20 anions, which in oxides usually puts it 0.2 to 0.7 eV under the highest, and with nitrogen can put it further. Its conduction edge passes over up to as many empty levels that are spread over fewer than ten atoms.", "run_times": ["r²SCAN and HSE06 on the channel's crystal (4 atoms): 11 s on 16 vCPUs (Intel Xeon).", "melt, quench and vibrations of the glass with PET-MAD, 6 runs (107 atoms): 1,890 to 1,976 s each on 4 vCPUs (AMD EPYC).", "r²SCAN relaxation of the glass in the DFT code, 6 runs (107 atoms): 198 to 569 s each on 16 vCPUs (Intel Xeon).", "levels of the glass in the DFT code, once with HSE06 and twice with dielectric-dependent PBE0, 6 runs (107 atoms): 287 to 673 s each on 16 vCPUs (Intel Xeon).", "melt and quench of the insulator on the channel with PET-MAD, 10 runs (283 atoms): 1,094 to 1,608 s each on 16 vCPUs (AMD EPYC).", "r²SCAN relaxation of the stack in the DFT code, 10 runs (373 atoms): 420 to 761 s each on 16 vCPUs (Intel Xeon)."]}